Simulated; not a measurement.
{"formula": "YPSe3S", "space_group": "P-1", "property": "point defect", "of": {"defect": "F on S's site"}, "method": {"name": "DD-RSH-CAM supercell at one k-point, with the atoms held where r²SCAN+rVV10 left them after a search in PBEsol, and corrected for its size", "program": "VASP 6.6.1, with our DFT code for the band gap and the permittivities, and pydefect 0.10.1 for the correction", "known_error": "Seventeen donors' levels were 0.19 eV from measured ones on average, but the six deeper than 0.1 eV were 0.4 off and the worst 1.7."}, "notes": ["Charges from +1 to −1 were calculated, in a supercell of 48 atoms whose images lie 11.0 Å apart. There, at one mean-value k-point, away from Γ, VASP relaxed eleven defect structures with PBEsol, and then, with r²SCAN+rVV10, the best at each charge that the defect held. A relaxation stops, often at its first step in the second functional, once it is predicted to gain under 4 meV more in the first or 8 meV in the second, and that gain is counted. One that runs out of steps may have up to 50 meV left. The size correction (after Kumagai and Oba) uses a static permittivity of 5.5 to 10.8 by axis.", "VASP then ran DD-RSH-CAM on four of the defect's structures and on the perfect cell, with the atoms held. Those are the states that were stable in r²SCAN or might become so, and the hybrid hasn't tested any other charge. The valence-band top is the perfect cell's highest level, moved by r²SCAN's step from its k-point to the true top, and the gap of 2.6 eV is DD-RSH-CAM's by our DFT code. DD-RSH-CAM's share of exact exchange falls from 100% at short range to 18% at long range, which is the inverse of the crystal's electronic permittivity, and is half way between at 0.4 Å.", "Only the nearest neighbours are listed, so longer bonds may be left out.", "The remaining notes are on the crystal's structure and ground state.", "The gap in r²SCAN+rVV10 is typically 20 to 30% too narrow, by our tests."], "caution": "Some of these results are doubtful; see the notes after them.", "structure": {"cell": {"a": 6.664, "b": 6.819, "c": 7.162, "alpha": 84.92, "beta": 88.39, "gamma": 80.21}, "sites": [["Y", "2i", 0.2122, 0.1963, 0.0662], ["P", "2i", 0.3076, 0.7704, 0.7986], ["Se", "2i", 0.0753, 0.0421, 0.7341], ["Se", "2i", 0.1225, 0.533, 0.7679], ["Se", "2i", 0.4276, 0.2614, 0.3846], ["S", "2i", 0.3949, 0.7772, 0.0727]], "relaxed_in": "r²SCAN+rVV10", "starting_structure": "a calculated one from the Open Quantum Materials Database"}, "values": {"host_band_gap_eV": 2.59, "stable_charges": [1, 0, -1], "transition_levels": [{"charges": "+1/0", "above_valence_band_eV": 1.0, "below_conduction_band_eV": 1.59}, {"charges": "0/-1", "above_valence_band_eV": 1.41, "below_conduction_band_eV": 1.19}]}, "ground_state": {"method": "r²SCAN+rVV10", "program": "our DFT code", "energy_above_hull_meV_per_atom": 15, "magnetic_order": "none"}, "notes_on_the_results": {"notes": ["As the Fermi level rises through the gap, the defect's charge goes from +1 to 0, then −1. (+1/0) lies 1.00 eV above the valence-band top and 1.59 eV below the conduction-band bottom. (0/−1) lies 1.41 eV above the valence-band top and 1.19 eV below the conduction-band bottom.", "Counting from the valence-band top, the study from r²SCAN+rVV10's energies, in HSE06's gap of 2.1 eV, has (+1/0) unsettled at 0.63 eV; (0/−1) at 1.18 eV. That puts (0/−1) 0.97 eV below HSE06's conduction-band bottom. That study's energy at a charge of 0 isn't plain r²SCAN's, whose self-interaction tends to spread a carrier. The trapped hole's energy is taken from its orbital, as calculated in the same structure without that carrier.", "At a charge of +1, it has 2 Y at 2.20 to 2.23 Å, where S had 1 P at 2.07 Å and 2 Y at 2.80 to 2.91 Å (of which 1 P is now 2.95 Å away), and lies 1.0 Å off the site. At a charge of 0, with one unpaired electron and 71% of the atoms' spin on one P and two Se, it has 2 Y at 2.20 Å, where S had 1 P at 2.07 Å and 2 Y at 2.80 to 2.91 Å (of which 1 P is now 3.40 Å away), and lies 0.9 Å off the site, and one P atom has moved 1.1 Å away from the defect's site. At a charge of −1, it has 2 Y at 2.19 Å, where S had 1 P at 2.07 Å and 2 Y at 2.80 to 2.91 Å (of which 1 P is now 3.70 Å away), and lies 0.8 Å off the site, and one P atom has moved 1.4 Å away from the defect's site.", "With self-interaction taken out, the study in r²SCAN traps a hole 1.18 eV from the valence-band top, at a charge of 0. Methods can differ by half an eV or more on such a carrier, even on one structure.", "The remaining notes are on the crystal's structure and ground state.", "Another structure of this formula, one from OQMD in space group P-1 too but with its atoms arranged differently, lies 13 meV per atom below the crystal."]}, "run_times": {"this_property": ["Our DFT code, r²SCAN DFPT permittivity and Born charges with their ground state (12 atoms, 48 k-points, further k-points of its own for the field's response): 37 s on 16 vCPUs (AMD EPYC).", "Our DFT code, RPA@r²SCAN dielectric matrix at one q-point with its ground state (12 atoms, 2 k-points, 1,332 empty bands, 150 eV screening cutoff): 29 s on 16 vCPUs (AMD EPYC).", "Our DFT code, DD-RSH-CAM single point (12 atoms, 36 k-points): 2.9 min on 16 vCPUs (AMD EPYC).", "Our DFT code, DD-RSH-CAM's screened stand-in single point with band energies (12 atoms, 36 k-points, bands at 5 k-points): 5.9 min on 16 vCPUs (Intel Xeon).", "Our DFT code, r²SCAN single point (12 atoms, 36 k-points): 11 s on 4 vCPUs (AMD EPYC).", "Our DFT code, r²SCAN single point (12 atoms, 140 k-points): 12 s on 16 vCPUs (AMD EPYC).", "Our DFT code, r²SCAN single point with band energies, 2 runs (12 atoms, 36 k-points): 9 s (bands at 66 k-points) and 17 s (bands at 126 k-points) on 16 vCPUs (AMD EPYC).", "Our DFT code, r²SCAN single point with band energies, 3 runs (12 atoms): from 16 s (60 k-points, bands at 4 k-points) to 18 s (36 k-points, bands at 15 k-points) on 4 vCPUs (AMD EPYC), summing to 51 s.", "Our DFT code, HSE06 single point with band energies (12 atoms, 36 k-points, bands at 5 k-points): 3.5 min on 16 vCPUs (AMD EPYC).", "Our DFT code, r²SCAN DFPT Γ-point phonons, permittivity and Born charges with their ground state (12 atoms, 48 k-points, further k-points of its own for the field's response): 71 s on 16 vCPUs (Intel Xeon).", "pydefect, finite-size charge corrections, 15 runs: 3 to 4 s each on 4 vCPUs, summing to 46 s.", "Its runs, timed or not, include those on the perfect crystal, and the semilocal search for the defect's structures."]}}